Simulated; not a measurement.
{"formula": "Sr2GdRuO6", "space_group": "P2_1/c", "property": "relaxed structure and formation energy", "method": {"name": "r²SCAN", "program": "dft", "known_error": "On oxides and halides in our tests, it missed measured formation enthalpies by 0.07 eV per atom and volumes by 1% on average. Its competing phases and elements may have used any of our builds. Put on one zero, their energies agreed within 0.13 meV per atom in nine of ten, but about one magnetic run in fifty ended in another state."}, "notes": ["A learned potential took the relaxation's first steps, and DFT finished it. No distortion of lower symmetry was looked for, except any that an order of spins or orbitals brings, so the crystal may be unstable against one.", "The hull is built from a list of measured and predicted phases of these elements, in the same method. Most of those were relaxed by a learned potential and then loosely by DFT, which in a few left the potential's cell as it was.", "In our tests the cohesive energies of 22 transition metals missed by 0.4 eV per atom on average, and a compound carries its elements' errors in proportion.", "A label such as O1 counts that element's sites, in the structure's order.", "Its gap is called direct or indirect in the zone of the magnetic cell, which is twice as large as the crystal's primitive cell and folds its bands.", "The calculation leaves out spin–orbit coupling, which is strong on Ru, and can change or remove the moments, and with them the order and any gap.", "r²SCAN can choose the wrong magnetic order, or give one to a crystal that really has none."], "caution": "Some of these results are doubtful; see the notes after them.", "structure": {"cell": {"a": 5.792, "b": 5.852, "c": 10.013, "beta": 124.9}, "sites": [["Sr", "4e", 0.2596, 0.0374, 0.7507], ["Gd", "2a", 0, 0, 0], ["Ru", "2d", 0.5, 0, 0.5], ["O", "4e", 0.1922, 0.0203, 0.2689], ["O", "4e", 0.2713, 0.6959, 0.0397], ["O", "4e", 0.3498, 0.23, 0.0422]], "relaxed_in": "r²SCAN", "before_relaxation": {"source": "a calculated one from the Materials Project", "space_group": "P2_1/c", "cell": {"a": 5.784, "b": 5.857, "c": 10.003, "beta": 124.86}, "sites": [["Sr", "4e", 0.2603, 0.039, 0.7507], ["Gd", "2a", 0, 0, 0], ["Ru", "2d", 0.5, 0, 0.5], ["O", "4e", 0.1911, 0.0212, 0.2691], ["O", "4e", 0.2718, 0.6958, 0.0403], ["O", "4e", 0.3509, 0.2302, 0.0432]]}}, "values": {"formation_energy_eV_per_atom": -2.684, "energy_above_hull_meV_per_atom": 0, "cohesive_energy_eV_per_atom": 5.78, "band_gap_eV": 1.08, "gap_is_direct": true, "least_direct_gap_eV": 1.08, "density_g_per_cm3": 6.32, "volume_Å3_per_atom": 13.92, "magnetic_order": "antiferromagnetic", "kind_of_order_is_decided_in_this_method": true, "net_moment_μB_per_formula_unit": 0.0, "dimensions_of_bonding": 3, "is_polar": false, "nearest_neighbours_Å": {"Ru–O": 1.96, "Gd–O": 2.25, "Sr–O": 2.53}, "neighbours": {"Sr": "10 O (8 at 2.53 to 2.92 and 2 at 3.30 to 3.31 Å) [2 more O at 3.49 to 3.53 Å]", "Gd": "6 O (4 at 2.25 and 2 at 2.26 Å) [GdO₆ octahedron]", "Ru": "6 O at 1.96 Å [RuO₆ octahedron]", "O1": "1 Ru at 1.96 Å, 1 Gd at 2.25 Å and 4 Sr (2 at 2.53 to 2.64 and 2 at 3.30 to 3.31 Å)", "O2": "1 Ru at 1.96 Å, 1 Gd at 2.25 Å and 3 Sr (1 at 2.55, 1 at 2.77 and 1 at 2.92 Å)", "O3": "1 Ru at 1.96 Å, 1 Gd at 2.26 Å and 3 Sr (1 at 2.55, 1 at 2.78 and 1 at 2.88 Å)"}, "shortest_distances_of_other_pairs_Å": {"Sr–Ru": 3.39, "Sr–Gd": 3.4}, "lowest_mixture_of_other_formulas": [{"formula": "Sr4Ru2O9", "space_group": "P321", "share_of_atoms": 0.75, "formation_energy_eV_per_atom": -2.319, "structure_is_from": "the Materials Project"}, {"formula": "Gd2O3", "space_group": "Ia-3", "share_of_atoms": 0.25, "formation_energy_eV_per_atom": -3.722, "structure_is_from": "the Materials Project"}], "energy_above_that_mixture_meV_per_atom": -15}, "notes_on_the_results": {"notes": ["Through its 10 O, Sr shares faces with 2 Sr, 2 Gd and 2 Ru, edges with 4 Sr, 2 Gd and 2 Ru, and corners with 8 Sr. Through its 6 O, Gd shares faces with 4 Sr, edges with 4 Sr, and corners with 6 Ru. Through its 6 O, Ru shares faces with 4 Sr, edges with 4 Sr, and corners with 6 Gd.", "The formation energy is relative to fcc Sr (ferromagnetic in r²SCAN, unlike the real metal; the moments lower that metal by about 8 meV per Sr atom), ferromagnetic hcp Gd, hcp Ru and O₂ molecules.", "Another structure of this formula, one from the Materials Project in space group C2/m, lies 6 meV per atom above the crystal.", "The relaxed crystal is itself among the listed phases, one from the Materials Project, and the Materials Project or the COD lists a sample in its space group.", "In rougher runs, whose k-points may differ, another magnetic order lies only 1.9 meV per Gd or Ru atom above the one that is given, and has a gap in r²SCAN that is about 0.4 eV wider.", "Without a U, the gap in r²SCAN of a compound with moments on an open d shell can be several times too narrow."]}, "run_times": {"relaxation_and_ground_state": ["r²SCAN single point, 6 runs (20 atoms, spin-polarised): from 21 s (36 k-points, light settings) to 86 s (150 k-points) on 4 vCPUs, summing to 3.4 min.", "r²SCAN single point, 20 runs (spin-polarised): from 8 s (20 atoms, 36 k-points, light settings) to 55 s (40 atoms, 80 k-points) on 16 vCPUs, summing to 6.4 min.", "r²SCAN relaxation (20 atoms, 36 k-points, spin-polarised, 5 steps): 21 s on 4 vCPUs (AMD EPYC 9R45).", "r²SCAN relaxation (40 atoms, 80 k-points, spin-polarised, 4 steps): 68 s on 16 vCPUs (AMD EPYC).", "r²SCAN single point with band energies, 2 runs (40 atoms, 80 k-points, spin-polarised): 5 s (bands at 7 k-points) and 6 s (bands at 78 k-points) on one H100 GPU.", "Together these used 2.3 vCPU-hours and 11 s of an H100."]}}